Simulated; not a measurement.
{"formula": "C22H8F8", "space_group": "P-1", "property": "point defect", "of": {"defect": "C vacancy", "site": ["C", "2i", 0.3719, 0.5681, 0.678]}, "method": {"name": "DD-RSH-CAM supercell at one k-point, with the atoms held where r²SCAN+rVV10 left them after a search in PBEsol, and corrected for its size", "program": "VASP 6.6.1, with our DFT code for the band gap and the permittivities, and pydefect 0.10.1 for the correction"}, "notes": ["Only the nearest neighbours are listed, so longer bonds may be left out.", "The remaining notes are on the crystal's structure and ground state.", "In a crystal of molecules, the gap in r²SCAN+rVV10 was typically 35 to 45% narrower than by G₀W₀ in our tests."], "caution": "Some of these results are doubtful; see the notes after them.", "structure": {"cell": {"a": 6.261, "b": 7.009, "c": 9.538, "alpha": 75.57, "beta": 72.26, "gamma": 86.93}, "sites": [["C", "2i", 0.03, 0.365, 0.2498], ["C", "2i", 0.0318, 0.4403, 0.1023], ["C", "2i", 0.0675, 0.8798, 0.1781], ["C", "2i", 0.0941, 0.9537, 0.022], ["C", "2i", 0.1316, 0.1075, 0.714], ["C", "2i", 0.1643, 0.4886, 0.937], ["C", "2i", 0.1804, 0.6365, 0.6391], ["C", "2i", 0.2952, 0.9411, 0.907], ["C", "2i", 0.3153, 0.0182, 0.7566], ["C", "2i", 0.3719, 0.5681, 0.678], ["C", "2i", 0.3688, 0.4917, 0.8305], ["H", "2i", 0.177, 0.3075, 0.2821], ["H", "2i", 0.1927, 0.695, 0.5204], ["H", "2i", 0.5201, 0.4409, 0.8586], ["H", "2i", 0.5299, 0.5762, 0.5888], ["F", "2i", 0.1514, 0.1753, 0.5672], ["F", "2i", 0.238, 0.7967, 0.226], ["F", "2i", 0.4729, 0.8512, 0.9413], ["F", "2i", 0.4935, 0.9927, 0.3501]], "relaxed_in": "r²SCAN+rVV10", "starting_structure": "a measured one from the Crystallography Open Database"}, "values": {"host_band_gap_eV": 4.88, "stable_charges": [0, -1, -2], "transition_levels": [{"charges": "0/-1", "above_valence_band_eV": 4.09, "below_conduction_band_eV": 0.79}, {"charges": "-1/-2", "above_valence_band_eV": 4.42, "below_conduction_band_eV": 0.46}]}, "ground_state": {"method": "r²SCAN+rVV10", "program": "our DFT code", "energy_above_hull_meV_per_atom": 388, "magnetic_order": "none"}, "notes_on_the_results": {"notes": ["Charges from +2 to −2 were calculated, in a supercell of 114 atoms whose images lie 9.6 Å apart. There, at one mean-value k-point, away from Γ, VASP relaxed 13 defect structures with PBEsol, and then, with r²SCAN+rVV10, the best at each charge that the defect held. A relaxation stops, often at its first step in the second functional, once it is predicted to gain under 4 meV more in the first or 8 meV in the second, and that gain is counted. One that runs out of steps may have up to 50 meV left. The size correction (after Kumagai and Oba) uses a static permittivity of 2.3 to 3.8 by axis. Of two sites it is on the one that is lowest at a charge of 0, by 0.24 eV in PBEsol. Its other charges were started only there, and on another site its levels may differ. Of the eleven sites that C has, only three were calculated.", "VASP then ran DD-RSH-CAM on three of the defect's structures and on the perfect cell, with the atoms held. Those are the states that were stable in r²SCAN or might become so, and the hybrid hasn't tested any other charge. The valence-band top is the perfect cell's highest level, moved by r²SCAN's step from its k-point to the true top, and the gap of 4.9 eV is DD-RSH-CAM's by our DFT code. DD-RSH-CAM's share of exact exchange falls from 100% at short range to 35% at long range, which is the inverse of the crystal's electronic permittivity, and is half way between at 0.4 Å.", "As the Fermi level rises through the gap, the defect's charge goes from 0 to −1, then −2. (0/−1) lies 4.09 eV above the valence-band top and 0.79 eV below the conduction-band bottom. (−1/−2) lies 4.42 eV above the valence-band top and 0.46 eV below the conduction-band bottom. No positive state was found to be stable in the gap.", "Counting from the valence-band top, the study from r²SCAN+rVV10's energies, in HSE06's gap of 3.4 eV, has (0/−1) at 2.79 eV; (−1/−2) at 3.41 eV. That puts (0/−1) 0.64 eV and (−1/−2) 0.02 eV below HSE06's conduction-band bottom.", "At a charge of 0, one H atom nearby moves 1.6 Å, into the empty site, and then has 1 C at 1.10 Å, while 2 other H atoms move 0.8 to 1.4 Å, and 3 atoms have between them formed 1 C–H bond of 1.10 Å and 1 C–C bond of 1.53 Å. At a charge of −1, with one unpaired electron and 71% of the atoms' spin on four C, one H atom nearby moves 2.9 Å away from the site, and then has 1 C at 1.18 Å and 1 F at 1.40 Å, and 4 atoms have between them formed 1 C–H bond of 1.18 Å and 1 C–C bond of 1.44 Å. At a charge of −2, one H atom nearby moves 2.9 Å away from the site, and then has 1 C at 1.17 Å, and 4 atoms have between them formed 1 C–H bond of 1.17 Å and 1 C–C bond of 1.43 Å.", "At a charge of −2, DD-RSH-CAM leaves a force of 1.6 eV/Å, net of any in the perfect cell, on an atom, so that state might gain up to some tenths of an eV by relaxing.", "It didn't settle on every site, so a lower one may have been missed.", "In the study in r²SCAN, the last electron at a charge of −2 is bound hardly more deeply, if at all, than one that traps itself in the perfect crystal, which gains perhaps 0.17 eV with its self-interaction avoided. So it may belong or pass to the host, and that charge may not be stable. In our tests on seven alkali halides, DD-RSH-CAM's gap was within 0.45 eV of the measured one in five, and 0.8 and 1.3 eV too wide in the two fluorides. So this gap may be too wide, and levels may lie nearer one edge or both than is given.", "The remaining notes are on the crystal's structure and ground state.", "Its volume ends 6% smaller than in the measured structure from which it began. The calculation leaves out thermal and zero-point expansion."], "on_the_method": {"known_error": "This sort of defect wasn't checked systematically, but donors' levels deeper than 0.1 eV were 0.4 eV from measured ones on average, and anion vacancies' 0.2 eV."}}, "run_times": {"this_property": ["Our DFT code, r²SCAN DFPT permittivity and Born charges with their ground state (38 atoms, 48 k-points, further k-points of its own for the field's response): 24 s on 16 vCPUs (Intel Xeon).", "Our DFT code, RPA@r²SCAN dielectric matrix at one q-point with its ground state (38 atoms, 2 k-points, 1,610 empty bands, 150 eV screening cutoff): 61 s on 16 vCPUs (Intel Xeon).", "Our DFT code, DD-RSH-CAM single point (38 atoms, 30 k-points): 7.2 min on 16 vCPUs (Intel Xeon).", "Our DFT code, DD-RSH-CAM's screened stand-in single point with band energies (38 atoms, 30 k-points, bands at 3 k-points): 4.9 min on 16 vCPUs (Intel Xeon).", "Our DFT code, r²SCAN single point, 2 runs (38 atoms): 5 s (30 k-points) and 18 s (120 k-points) on 16 vCPUs (AMD EPYC).", "Our DFT code, r²SCAN single point with band energies, 3 runs (38 atoms): from 11 s (48 k-points, bands at 4 k-points) to 20 s (30 k-points, bands at 106 k-points) on 16 vCPUs, summing to 44 s.", "Our DFT code, HSE06 single point with band energies (38 atoms, 30 k-points, bands at 3 k-points): 4.3 min on 16 vCPUs (Intel Xeon).", "Our DFT code, r²SCAN DFPT Γ-point phonons, permittivity and Born charges with their ground state (38 atoms, 48 k-points, further k-points of its own for the field's response): 2.9 min on 16 vCPUs (Intel Xeon).", "pydefect, finite-size charge corrections, 14 runs: 2 to 4 s each on 4 vCPUs, summing to 36 s.", "Its runs, timed or not, include those on the perfect crystal, and the semilocal search for the defect's structures."]}}